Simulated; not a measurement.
{"formula": "NiB", "space_group": "Cmcm", "property": "pair of antisites", "of": {"defect": "B and Ni on each other's sites", "charge": 0}, "method": {"name": "r²SCAN supercell, relaxed in a fixed cell", "program": "dft", "known_error": "It wasn't checked against measurement; in seven tests a larger cell changed it by up to 0.34 eV, and may change it by more where the two atoms aren't neighbours or leave their sites."}, "notes": ["Two nearby atoms of unlike elements, from among B and Ni, were exchanged in a supercell of 96 atoms that repeats every 9.4 Å, and all atoms were relaxed in the fixed cell."], "values": {"energy_to_exchange_two_nearby_atoms_eV": 2.88}, "structure": {"cell": {"a": 2.917, "b": 7.308, "c": 2.964}, "sites": [["Ni", "4c", 0, 0.1467, 0.25], ["B", "4c", 0, 0.432, 0.25]], "relaxed_in": "r²SCAN", "starting_structure": "a measured one from the Crystallography Open Database"}, "ground_state": {"method": "r²SCAN", "program": "dft", "energy_above_hull_meV_per_atom": 2, "magnetic_order": "none"}, "notes_on_the_results": {"notes": ["The cheapest pair that stays exchanged is B–Ni (2.09 Å), whose exchange takes 2.88 eV.", "The mean distance to the atoms that were nearest to each site goes from 1.78 to 2.12 Å with Ni on B's site (2 B) and from 2.14 to 1.94 Å with B on Ni's site (1 Ni and 6 B, which end at 1.77 to 2.02 Å). The distances that shorten by 0.4 Å or more, to under 3.6 Å, are 2 B–Ni from 2.61 to 2.17 Å, 4 B–Ni from 3.38 to 2.78 Å and 4 B–Ni from 3.93 to 3.35 Å. One Ni atom moves by 0.7 Å.", "A learned potential (PET-OMat) gave DFT its first guess, and found no other low minimum by pushing the atoms around this pair, leaving aside any in which it goes back. B–Ni (2.16 Å) and B–Ni (2.14 Å) don't count, since on relaxing one of the two atoms goes back to its own site."]}, "run_times": {"this_property": ["The learned potential PET-OMat, relaxations of a supercell with an antisite pair (96 atoms, 3 defect positions): 58 s on 16 vCPUs (AMD EPYC).", "r²SCAN relaxation in a fixed cell, 4 runs (96 atoms, 3×3×3 k-mesh): from 80 s (5 steps) to 5.6 min (11 steps) on 16 vCPUs (AMD EPYC), summing to 12 min.", "r²SCAN single point, 8 runs: from 18 s (4 atoms, 4,608 k-points) to 4.3 min (96 atoms, 192 k-points) on 16 vCPUs, summing to 20 min.", "r²SCAN single point (4 atoms, 648 k-points): 5 s on 4 vCPUs (AMD EPYC).", "Together these used 8.8 vCPU-hours.", "Its runs, timed or not, include those on the perfect crystal."]}}